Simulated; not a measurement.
{"formula": "LaBiO4", "space_group": "C2/c", "property": "Seebeck coefficient against doping and temperature", "of": {"carriers": "electrons"}, "method": {"name": "Boltzmann equation at a constant relaxation time, on r²SCAN's bands with spin–orbit coupling", "program": "The DFT code and BoltzTraP2 26.3.1"}, "notes": ["BoltzTraP2 interpolated the bands from 196 k-points that symmetry leaves distinct, and misses further points near the edges by about 2 meV.", "Each mass is that of one parabolic band with as many electrons and the same conductivity or Seebeck coefficient.", "The values without an axis are for grains of all orientations side by side. In so low a symmetry the axes are the conductivity's principal ones, which are found anew at each doping and temperature.", "While one sign of carrier conducts, the coefficient depends on how the relaxation time changes with energy, and not on its length. The second set of values has scattering in proportion to the density of states, which in doped crystals missed measurements by more, nearly always falling short, and sometimes had the wrong sign.", "The highest power factor is sought among the dopings of 10¹⁷ to 10²¹ per cm³ that give the coefficient the carriers' own sign, and leave the Fermi level within 0.5 eV of the gap.", "Doping only moves the Fermi level in the static crystal's bands, which is crude at 10²¹ per cm³. Phonon drag and polarons are left out, and whether the crystal can be so doped or so heated isn't calculated.", "The remaining notes are on the crystal's structure and ground state.", "The gap in r²SCAN is typically 20 to 30% too narrow, by our tests."], "caution": "Some of these results are doubtful; see the notes after them.", "values": {"net_doping_per_cm3": [1e+18, 1e+19, 1e+20, 1e+21], "seebeck_coefficient_microvolt_per_K": {"300 K": [-390, -201, -65, null], "600 K": [-484, -289, -121, null], "900 K": [-542, -346, -165, -51]}, "seebeck_coefficient_with_scattering_by_density_of_states_microvolt_per_K": {"300 K": [-335, -153, -32, null], "600 K": [-425, -232, -70, null], "900 K": [-478, -282, -104, 19]}, "seebeck_coefficient_by_axis_microvolt_per_K": {"best conducting": {"300 K": [-391, -203, -67, null], "600 K": [-487, -292, -124, null], "900 K": [-546, -350, -170, -55]}, "second": {"300 K": [-389, -200, -63, null], "600 K": [-481, -286, -117, null], "900 K": [-536, -340, -158, -62]}, "third": {"300 K": [-390, -201, -64, null], "600 K": [-483, -288, -120, null], "900 K": [-541, -345, -165, -30]}}, "conductivity_over_relaxation_time_1e18_per_ohm_m_s": {"300 K": [0.06, 0.59, 5.1, null], "600 K": [0.055, 0.54, 4.8, null], "900 K": [0.049, 0.49, 4.4, 25]}, "conductivity_over_relaxation_time_by_axis_1e18_per_ohm_m_s": {"best conducting": {"300 K": [0.075, 0.74, 6.5, null], "600 K": [0.069, 0.68, 6.2, null], "900 K": [0.063, 0.63, 5.8, 36]}, "second": {"300 K": [0.054, 0.53, 4.5, null], "600 K": [0.048, 0.47, 4.2, null], "900 K": [0.042, 0.42, 3.8, 22]}, "third": {"300 K": [0.051, 0.5, 4.3, null], "600 K": [0.046, 0.46, 4.1, null], "900 K": [0.042, 0.41, 3.7, 18]}}, "undoped_seebeck_coefficient_microvolt_per_K": {"900 K": -728}, "undoped_seebeck_coefficient_with_scattering_by_density_of_states_microvolt_per_K": {"900 K": -780}, "undoped_seebeck_coefficient_by_axis_microvolt_per_K": {"best conducting": {"900 K": -756}, "second": {"900 K": -706}, "third": {"900 K": -709}}, "undoped_conductivity_over_relaxation_time_1e18_per_ohm_m_s": {"900 K": 0.0015}, "undoped_conductivity_over_relaxation_time_by_axis_1e18_per_ohm_m_s": {"best conducting": {"900 K": 0.0019}, "second": {"900 K": 0.0013}, "third": {"900 K": 0.0013}}, "undoped_carriers_of_each_sign_per_cm3": {"900 K": 2.9e+16}, "fermi_level_above_the_conduction_band_bottom_eV": {"300 K": [-0.05, 0.02, 0.16, null], "600 K": [-0.16, -0.04, 0.14, null], "900 K": [-0.3, -0.11, 0.1, 0.5]}, "conductivity_mass_in_electron_masses": {"300 K": [0.47, 0.48, 0.55, null], "600 K": [0.52, 0.52, 0.58, null], "900 K": [0.57, 0.58, 0.64, 1.1]}, "seebeck_mass_in_electron_masses": {"300 K": [0.45, 0.45, 0.48, null], "600 K": [0.47, 0.47, 0.49, null], "900 K": [0.49, 0.49, 0.51, 0.57]}, "highest_power_factor_over_relaxation_time_1e10_W_per_m_K2_s": {"300 K": 2.7, "600 K": 7.1, "900 K": 12}, "doping_at_that_power_factor_per_cm3": {"300 K": 3e+19, "600 K": 7e+19, "900 K": 1e+20}, "seebeck_coefficient_at_that_power_factor_microvolt_per_K": {"300 K": -136, "600 K": -140, "900 K": -145}, "gap_of_these_bands_eV": 1.48}, "structure": {"cell": {"a": 7.433, "b": 11.575, "c": 5.333, "beta": 128.98}, "sites": [["La", "4e", 0, 0.139, 0.25], ["Bi", "4e", 0, 0.5952, 0.25], ["O", "8f", 0.159, 0.2882, 0.6624], ["O", "8f", 0.2306, 0.4706, 0.2215]], "relaxed_in": "r²SCAN", "starting_structure": "a calculated one from the Open Quantum Materials Database"}, "ground_state": {"method": "r²SCAN", "program": "dft", "energy_above_hull_meV_per_atom": 18, "magnetic_order": "none"}, "notes_on_the_results": {"notes": ["The bands have a gap of 1.48 eV, against a gap of 1.45 eV without spin–orbit coupling. r²SCAN puts empty f bands too low and filled ones too high, so these results would be unreliable if the narrow f bands of La lay near a band edge, which this calculation doesn't tell.", "Within 0.3 eV of their bottom, the conduction bands have minima at Γ (one valley).", "The undoped values hang on the gap, and the coefficient above all on the assumption that electrons and holes have the same relaxation time. At 900 K they hold only for a perfect crystal, since a real one's defects can outnumber so few carriers. At 900 K the coefficient can be tens of μV/K off, since the sums count no state over 18 kT from the Fermi level. At 300 and 600 K the gap is too wide for the sums to give them.", "A null Seebeck coefficient at one doping is where the Fermi level would lie over 0.5 eV beyond the gap, which wasn't calculated.", "The remaining notes are on the crystal's structure and ground state.", "The crystal lies 18 meV per atom above another structure of this formula, one from our own calculations in space group P2_1/c."], "on_the_method": {"known_error": "In our only tests with gaps over 1 eV in r²SCAN, on three oxides and TiCoSb, whose gaps reach 2.2 eV, it fell short of all 14 measured coefficients, typically by a third."}}, "run_times": {"this_property": ["r²SCAN+SOC single point with band energies, 3 runs (12 atoms, 48 k-points): from 15 s (bands at 35 k-points) to 31 s (bands at 129 k-points) on 16 vCPUs (AMD EPYC), summing to 68 s.", "BoltzTraP2, band interpolation and Boltzmann transport (12 atoms, 14 bands, 196 irreducible k-points): 8 s on 4 vCPUs (AMD EPYC).", "BoltzTraP2, band interpolation and search for valleys (12 atoms, 14 bands, 196 irreducible k-points): 4 s on 4 vCPUs (AMD EPYC).", "Together these used 19 vCPU-minutes."]}}